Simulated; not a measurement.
{"formula": "Y6PtGe2Se3", "space_group": "C2/m", "property": "Bader charges", "method": {"name": "r²SCAN+rVV10, with Bader's analysis of the density", "program": "our DFT code", "known_error": "In our tests on over 100 crystals, our DFT code's and VASP's mean charges of an element differed by 0.01 e in the median, and by about 0.3 e at most, in perchlorates, where our DFT code's match a calculation with all the electrons."}, "notes": ["A Bader charge is not an oxidation state: in a salt it's usually smaller, and in an alloy it also counts how the atoms share the space.", "Our own script averages the atoms' charges, and gives any maximum of the density on a bond between two like atoms of a non-metal or metalloid to those atoms.", "Electrons between the atoms, as in an electride, count as an atom's unless the density has a maximum there.", "The values leave out spin–orbit coupling."], "caution": "The crystal's structure or ground state is in some doubt; see the notes after the results.", "values": {"mean_charges_e": {"Y": 1.77, "Pt": -2.05, "Ge": -2.05, "Se": -1.49}, "mean_basin_volumes_Å3": {"Y": 15.8, "Pt": 34.3, "Ge": 33.9, "Se": 32.6}}, "structure": {"cell": {"a": 18.066, "b": 4.085, "c": 8.285, "beta": 105.32}, "sites": [["Y", "4i", 0.1632, 0, 0.0883], ["Y", "4i", 0.1701, 0, 0.5742], ["Y", "4i", 0.4989, 0, 0.7592], ["Pt", "2a", 0, 0, 0], ["Ge", "4i", 0.3353, 0, 0.6702], ["Se", "2c", 0, 0, 0.5], ["Se", "4i", 0.3315, 0, 0.1686]], "relaxed_in": "r²SCAN+rVV10", "starting_structure": "a calculated one from the Alexandria database"}, "ground_state": {"method": "r²SCAN+rVV10", "program": "our DFT code", "energy_above_hull_meV_per_atom": 74, "magnetic_order": "ferromagnetic", "kind_of_order_is_decided_in_this_method": false}, "notes_on_the_results": {"notes": ["The remaining notes are on the crystal's structure and ground state.", "The magnetic order is undecided, since the lowest states are too close to rank with confidence. DFT often gives a metal weak moments that the real one lacks, so this one's may not be real."]}, "run_times": {"this_property": ["Our DFT code, r²SCAN+rVV10 single point with Bader charges (12 atoms, 288 k-points, spin-polarised): 1.7 min on 16 vCPUs (Intel Xeon)."]}}